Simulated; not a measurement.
{"formula": "Ag2NpBr6", "space_group": "P-31m", "property": "magnetic ground state among collinear orders", "method": {"name": "r²SCAN+rVV10", "program": "dft", "known_error": "On compounds of Ce, Yb and the actinides in our tests, it told rightly whether a magnet has a net moment or is an antiferromagnet in 29 of 41, and gave moments to 30 of 43 that have no magnetic order."}, "notes": ["The moments are spins alone, and a site's is that within a sphere whose radius is about 0.4 of its atom's shortest bond.", "A partly filled 5f shell has several states in r²SCAN, and a calculation can end in one that is up to 0.1 eV per atom above the lowest, with another gap and another ranking of the magnetic orders.", "The moments on neptunium are the spins alone, without the orbital moment, which opposes the spin and is usually as large or larger. The real moments on neptunium, and their order, may be quite different, or they may vanish.", "r²SCAN puts the filled 5f levels of neptunium too high and the empty ones too low, so the real gap may be much wider than r²SCAN's, as it was by 1.5 to 2 eV in our tests of three dioxides."], "caution": "Some of these results are doubtful; see the notes after them.", "values": {"magnetic_order": "antiferromagnetic", "kind_of_order_is_decided_in_this_method": true, "net_moment_μB_per_formula_unit": 0.0, "site_moments_μB": {"Np": [3.0, -3.0]}, "list_of_orders": [{"order": "the ground state's order (spins opposed in all of the Np–Np pairs at 6.45 Å and none at 6.88 Å)", "energy_meV_per_magnetic_atom": -0.8}, {"order": "spins opposed in all of the Np–Np pairs at 6.45 Å and 2/3 at 6.88 Å", "energy_meV_per_magnetic_atom": -0.5}, {"order": "spins opposed in none of the Np–Np pairs at 6.45 Å and 2/3 at 6.88 Å", "energy_meV_per_magnetic_atom": -0.3}, {"order": "parallel spins", "energy_meV_per_magnetic_atom": 0}]}, "structure": {"cell": {"a": 6.881, "c": 6.446}, "sites": [["Ag", "2c", "1/3", "2/3", 0], ["Np", "1a", 0, 0, 0], ["Br", "6k", 0.3243, 0, 0.2578]], "relaxed_in": "r²SCAN+rVV10", "starting_structure": "a calculated one, made by putting other elements into a structure from the Materials Project or the Crystallography Open Database and relaxing it with the learned potential PET-OMat"}, "ground_state": {"method": "r²SCAN+rVV10", "program": "dft", "energy_above_hull_meV_per_atom": null}, "notes_on_the_results": {"notes": ["By their coarse meshes of k-points, the list's energies can be several meV off.", "The lowest orders that were compared lie within 1 meV per magnetic atom of each other, so in this method the crystal would order only below about 10 K, if at all, unless other pairs of spins couple more strongly.", "Spins are opposed in all of the Np–Np pairs at 6.45 Å and in none at 6.88 Å. The spins form alternating (001) layers, 6.4 Å apart. With its spins parallel, the net moment is 3.00 μB per formula unit, which counts the spin outside the spheres too.", "This is the lowest state found from five collinear starts. The list's distances and energies, per Np, are from rougher runs with fewer k-points, on the structure relaxed from parallel spins. With the full k-points, and relaxed only where that promised a gain, this state lies 0.8 meV per Np below parallel spins. Relaxing this order promised next to no gain, so its structure is the one to which the parallel start relaxed. The list leaves out the state without moments, which lies at +2612.", "The f electrons can settle in several states here, and a plain start needn't reach the lowest. So after a first relaxation and search of the magnetic orders, the DFT code searched for it, on coarse settings and with no symmetry imposed. The r²SCAN+rVV10 structure and order were then found again, starting from that search's orbitals. A lower state may still exist, as in a larger cell. The starts and orders that this record tells of are the second search's. Each search of the orbitals was also tried with a negligible U, of 10⁻⁶ eV, which can change where it ends. The crystal isn't compared with competing phases, since their orbitals weren't searched in that way. The ground state wasn't run with spin–orbit coupling, since such a run can't be started from chosen orbitals here."]}}